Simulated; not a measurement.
{"formula": "Ca2CuO3", "space_group": "Immm", "property": "sound speeds, the Debye temperature, and rough estimates of the thermal conductivity", "method": {"name": "Christoffel's equation for sound, starting from the crystal as relaxed in revPBE", "program": "dft", "run_in": "revPBE", "by_quantity": ["Debye temperature, longitudinal speed of sound, transverse speed of sound: revPBE, from the elastic constants"], "in_general": "The elastic constants, from strained cells in the ground state's own method, give the speeds and the Debye temperature. Cahill's model gives the conductivity of a glass, and Slack's formula a rough one for the crystal, with no scattering calculated and the anharmonicity guessed from Poisson's ratio. In our test on 51 measured crystals, with r²SCAN's elastic constants, Slack's was typically off by a factor of 2.6, either way. The ground state's own program gives the stresses. Our own scripts fit the elastic constants to them, and apply the published formulas."}, "values": {"longitudinal_sound_speed_of_a_polycrystal_in_km/s": 6.61, "shear_sound_speed_of_a_polycrystal_in_km/s": 3.71, "Debye_mean_of_the_sound_speeds_in_km/s": 4.02, "highest_sound_speed_in_any_direction_in_km/s": 8.04, "lowest_sound_speed_in_any_direction_in_km/s": 2.66, "acoustic_impedance_of_a_polycrystal_in_MRayl": 26.7, "Debye_temperature_from_the_elastic_constants_in_K": 507, "least_lattice_thermal_conductivity_at_300_K_by_Cahill's_model_in_W/(m_K)": 1.16, "lattice_thermal_conductivity_at_300_K_by_Slack's_formula_in_W/(m_K)": 12.3}, "structure": {"cell": {"a": 3.329, "b": 3.862, "c": 12.276}, "sites": [["Ca", "4i", 0, 0, 0.3508], ["Cu", "2a", 0, 0, 0], ["O", "2d", 0.5, 0, 0.5], ["O", "4i", 0, 0, 0.1606]], "relaxed_in": "revPBE", "starting_structure": "a measured one from the Crystallography Open Database"}, "notes_on_the_results": {"notes": ["Sound, from the elastic constants by the DFT code's revPBE: in a polycrystal 6.61 km/s lengthwise and 3.71 in shear, from a bulk modulus of 102 GPa, a shear modulus of 55.6 GPa and a density of 4.03 g/cm³. Its acoustic impedance is 26.7 MRayl.", "The three waves' speeds in km/s are 6.35, 3.13 and 2.66 along a; 7.39, 4.88 and 2.66 along b; 7.45, 4.88 and 3.13 along c. Over all directions they range from 2.66 to 8.04.", "Debye temperature: 507 K, from a mean speed of 4.02 km/s, which is over the single crystal's directions and weights the slowest waves most.", "Cahill's model gives 1.16 W/(m K) at 300 K for the conductivity that its lattice would have as a glass, which is roughly the least that it could have.", "Slack's formula gives 12 W/(m K) at 300 K, for 6 atoms in the primitive cell and a Grüneisen parameter of 1.60, which is only guessed from Poisson's ratio, 0.27. No scattering of phonons was calculated."]}, "run_times": {"this_calculation": ["revPBE relaxation in a fixed cell for the elastic constants, 9 runs (12 atoms, 11×11×11 k-mesh, spin-polarised): from 28 s (2 steps) to 3.2 min (5 steps) on 16 vCPUs, summing to 15 min."]}}